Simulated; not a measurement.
{"film": "amorphous In–Ga–Zn oxide (In:Ga:Zn = 3:1:1)", "defect": "an oxygen vacancy", "series": "Oxygen vacancies in amorphous In–Ga–Zn oxide (In:Ga:Zn = 3:1:1), from site to site", "method": "Plane-wave PAW DFT in our DFT code, at the one k-point (¼, ¼, ¼) and at the film's own fixed lattice. r²SCAN found the structures, with the middle of a smooth cutoff at 330 eV in the searches and then at 540 eV. HSE06, DD-PBE0 and HISS are single points at those structures, at 510 eV. DD-PBE0 has 1/ε∞ = 0.26 of exact exchange, by the film's calculated ε∞, and HISS is a double range-separated hybrid. An even number of electrons was relaxed without spin, and then tested for a lower magnetic state in r²SCAN, but in the hybrids only at saddles with a narrow gap. \"HSE06, relaxed\" is no single point, but has each structure converged again in HSE06. At each charge DFT relaxed starting structures about the site, and for a full shell that stayed there a learned potential proposed more. The lowest form at the site was taken, which needn't be the lowest in the cell. Where hops were searched, it then settled, step by step, into any lower minimum that it reaches with its electrons kept, either over less than 0.2 eV or, if that minimum is no hop away, by a way no higher than its lowest hop. Values are for the settled form unless they say otherwise. A vacancy lies at that O site of the perfect film which is left over when all O are matched to those by the least movement, so it can move while trapped electrons stay on some of the same metals. An ionised one often settles at another site, and its main level then includes that move. Annealing, which wasn't done, would let an ionised one find lower sites and the glass close up further about it, and so raise its levels. A formation energy has the Fermi level at the conduction edge, counts O from ½O₂ and H from ½H₂ at rest, and has Kumagai and Oba's correction for a charge's images. A level (q/q′) is the Fermi level at which those charges tie. Levels are counted from the same method's conduction edge in the perfect cell, with its atoms at rest, so a negative one is in the gap and a positive one in the band. That edge is at Γ, from a 2×2×2 mesh. Electrons that spread over more than a quarter of the atoms are the band's, and give no value. Atoms' shares and charges, lengths and harmonic wavenumbers are r²SCAN's. A free energy adds the ideal gas and three modes for each atom that comes or goes, and no other change in the film's vibrations or edges. To see whether the glass itself had relaxed, each full shell's form was undone, with any missing O put back in the best of up to 25 holes. A form one hop away wasn't, and may include such a gain. It's the end of one of the lowest few hops, and others may end lower. In, Ga and Zn count as bonded to O within 2.65, 2.35 and 2.5 Å, and to H within 2.45, 2.2 and 2.25. A bond to O is broken or made if it passes that by 0.15 Å on both sides. Coordinates are in Å from the O, the vacant site, the H or the middle of two H.", "film's_making": "The film is modelled by 8 cubic, periodic and stoichiometric cells of 168 atoms, with no surface and no hydrogen of their own. A learned potential cooled each from a melt, at 10 K/ps from 1,900 to 700 K, at no pressure. r²SCAN relaxed the cells to zero pressure, though a cube keeps a shear stress of about 1 GPa, and aged them: it put a vacancy (neutral, and +2) or a proton at each O, or a hydride beside each metal atom, relaxed, undid that and relaxed again, and kept any form that was over 0.04 eV lower with no O–O or metal–metal bond. A wider search can still find lower ones. A sputtered or ALD film isn't made so, and its structure may differ.", "known_errors": "At 34 sites r²SCAN's search was repeated with twice the effort and another seed. Of their 60 forms, 49 kept their energy within 0.05 eV. Seven came out lower, by up to 0.4 eV (about 30% of r²SCAN's gap), and four higher, by up to 0.75. Forms in five compositions were relaxed again in cells eight times as large, in r²SCAN at the lower cutoff and with no new search. Some bare vacancies then gave their electrons to the band, and fell by 0.4 to 1.5 eV (30% of r²SCAN's gap or more), so the small cell can hold forms that a film wouldn't. They were all three neutral ones whose filled level lay within 0.3 eV of the conduction edge, three of 13 from there to 0.7, and seven of nine at +1 within 0.6, but none of 13 deeper forms. With electrons kept at the defect, 39 levels moved by 0.05 eV (root mean square; 4% of that gap), and 81 formation energies by 0.06, but 20 others, in which more than five atoms move over 0.5 Å, by 0.18 (15%). At the same structures, 16 r²SCAN levels differed in VASP by 0.04 eV, and 40 formation energies by 0.07 (root mean squares; 3 and 5% of the gap). From each method's conduction edge, 29 levels lay on average 0.57 eV higher in r²SCAN than in the RPA with G₀W₀'s edge, and 0.40 higher in HSE06 (19 and 14% of G₀W₀'s gap). DD-PBE0's and HISS's differed from the RPA's by 2 and 5% of it (root mean squares), though their gaps are 17% wider. Where the ionised vacancy barely stays at its site, how far it settles depends on the search. ", "lab_check": "We found no measured thermodynamic level or formation energy of this defect in an amorphous film, so those and their trends with composition are unchecked. In crystalline ZnO, each method makes the vacancy deep, with no stable +1 charge, as is observed. Its filled level's depth there was 32% (1.0 eV) less than its absorption peak's energy in HSE06, which misses our bar of 0.8 eV, and 9 to 11% less in DD-PBE0 and HISS. With no bar set, 53 neutral vacancies' filled levels in amorphous InGaZnO₄ were compared with the mean optical depths of states in two sorts of transistor, which were put down to vacancies only by comparison with DFT. On average HSE06's were 17 and 31% too shallow, DD-PBE0's 36 and 13% too deep, and HISS's within 15%. HSE06's gap of amorphous InGaZnO₄ is 21% under measured ones, and DD-PBE0's and HISS's are 8 to 9% over.", "cell": {"atoms": "In42 Ga14 Zn14 O98", "side_Å": 13.04, "film's_density_g/cm³": 6.27}, "site": "cell 6, site 71 (In2GaZn), an O that was chosen at random, apart from its cell's others", "that_O_in_the_perfect_film": {"its_metals_(and_how_many_O_each_has)": "Ga at 1.86 Å (4 O), Zn at 2.06 Å (5 O), In at 2.34 Å (6 O), In at 2.48 Å (5 O)", "Bader_charge_e": -1.3, "electron's_potential_energy_over_the_mean_at_O_eV": 0.23, "atoms_within_3.5_Å_xyz": "O 0.00 0.00 0.00; Ga -1.59 0.39 -0.89; Zn 0.68 -1.70 -0.95; In -1.37 -1.06 1.57; In 1.90 1.56 0.30; O -0.93 -2.56 0.13; O 1.04 1.37 2.14; O -1.27 -0.06 -2.63; O 1.69 -0.54 -2.36; O -2.97 -0.26 0.12; O 0.92 2.54 -1.29; O 0.46 -1.87 2.41; O -2.04 2.11 -1.39; In 0.47 1.16 -3.02; O -1.89 0.61 2.69; In 1.97 -0.43 2.78"}, "cell's_gap_eV": {"r²SCAN": 1.22, "HSE06": 2.29, "DD-PBE0": 3.08, "HISS": 3.23, "HSE06, relaxed": 2.36}, "calculated_static_permittivity_in_the_correction": 13.9, "charges": [{"charge": "+2", "starting_structures": "23, of which 1 went to another place or bonding", "film's_change": {"furthest_move": "O by 1.04 Å", "move_over_0.5_Å": "4 O and 2 Ga", "bonds_broken": "1 In–O and 1 Ga–O", "bonds_made": "1 Ga–O"}, "atoms_within_3.5_Å_xyz": "O 0.66 0.77 1.39; Zn 0.61 -1.88 -1.11; O -1.03 -0.32 -2.22; In -1.49 -1.15 1.65; O -0.94 -2.40 0.04; In 2.11 1.72 0.33; O -2.83 -0.01 0.42; Ga -2.50 0.29 -1.36; O 1.73 -0.59 -2.21; O 0.93 2.50 -1.25; In 0.49 1.08 -2.86; O 0.39 -2.03 2.35; Zn -0.63 1.79 2.52; In 1.85 -0.50 2.61; O -2.14 2.11 -1.69; O -1.39 0.23 3.20", "formation_energy_eV": {"r²SCAN": 1.61, "HSE06": 1.62, "DD-PBE0": 2.31, "HISS": 2.46, "HSE06, relaxed": 1.71}, "of_which_the_images'_correction_in_r²SCAN_eV": 0.4}, {"charge": "+1", "starting_structures": "3, of which 3 gave electrons to the conduction band"}, {"charge": "0", "starting_structures": "74, of which 65 gave electrons to the conduction band and 7 went to another place or bonding"}], "level_(+2/0)_from_the_conduction_edge_eV": "None is given: in r²SCAN the lowest form that held further electrons lost them when relaxed further, so there it's probably a shallow donor.", "note_on_the_runs": "A run of rough relaxations has up to four, with the time of all and the steps of the longest.", "run_times": ["rough r²SCAN relaxations of a search, in our DFT code, 21 runs (167 to 168 atoms): 49 to 616 s each on 8 vCPUs (AMD EPYC).", "relaxations with a learned potential, and not DFT, 2 runs (167 atoms): 7 to 11 s each on one shared H100.", "rough r²SCAN relaxations of a search, in our DFT code, 23 runs (167 to 168 atoms): 126 to 2,927 s each on 4 vCPUs (AMD EPYC, Intel Xeon).", "r²SCAN relaxation and single point, in our DFT code, 5 runs (167 to 168 atoms): 177 to 705 s each on 8 vCPUs (AMD EPYC, Intel Xeon).", "single points in HSE06, DD-PBE0, HISS, with the search for lower states, in our DFT code, 2 runs (167 to 168 atoms): 41 to 42 s each on one H200.", "HSE06 relaxation and single point, in our DFT code, 2 runs (167 to 168 atoms): 24 to 29 s each on one H200.", "single points in HSE06, DD-PBE0, HISS, with the search for lower states, in our DFT code (167 atoms): 54 s on one H100.", "HSE06 relaxation and single point, in our DFT code (167 atoms): 33 s on one H100.", "the molecule O₂ in each method, in our DFT code (2 atoms): 46 s on one H200.", "r²SCAN force constants by finite differences, in our DFT code (168 atoms): 192 s on 8 vCPUs (AMD EPYC).", "single points in r²SCAN, HSE06, DD-PBE0, HISS, with the search for lower states, in our DFT code (168 atoms): 120 s on one H200.", "single points in HSE06, with the search for lower states, in our DFT code (168 atoms): 41 s on one H200."]}